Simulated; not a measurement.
{"formula": "La3InSe6", "space_group": "Cmc2_1", "property": "electronic permittivity and Born charges", "method": {"name": "HSE06 perturbation theory, with the ions held, on the structure from r²SCAN+rVV10", "program": "dft", "known_error": "In our tests of HSE06 on 19 crystals without moments, the electronic permittivity was typically 2% from the measured one, and at worst 35% too low."}, "notes": ["The indices and the reflectance, at normal incidence, hold well below the gap and above the vibrations, and the polarisability is by Clausius and Mossotti's relation. A single permittivity is a mean over directions, and the single index and the reflectance follow from the mean electronic permittivity. The principal indices are listed lowest first, and the birefringence is their spread.", "Tensors have x along a and y in the plane of a and b, and a Born tensor is that of the atom at its site's listed position, with a row for each direction of the field. An element's sites are numbered in the structure's order.", "The structure's stability wasn't tested in HSE06.", "The remaining notes are on the crystal's structure and ground state.", "The gap in r²SCAN+rVV10 is typically 20 to 30% too narrow, by our tests."], "caution": "Some of these results are doubtful; see the notes after them.", "values": {"electronic_permittivity": 6.37, "refractive_index": 2.52, "principal_refractive_indices": [2.484, 2.516, 2.571], "birefringence": 0.087, "reflectance_below_the_gap": 0.187, "electronic_polarisability_Å3_per_formula_unit": 46.0, "electronic_permittivity_tensor": [[6.33, 0, 0], [0, 6.17, 0], [0, 0, 6.61]], "born_charges_e": [{"site": "La1", "mean": 3.83, "tensor": [[3.82, 0, 0], [0, 3.89, -0.35], [0, -0.05, 3.79]]}, {"site": "La2", "mean": 4.03, "tensor": [[4.28, 0.38, 0.32], [0.12, 3.86, -0.06], [0.02, -0.11, 3.95]]}, {"site": "In", "mean": 2.73, "tensor": [[2.4, 0, 0], [0, 2.48, -0.18], [0, -0.01, 3.3]]}, {"site": "Se1", "mean": -2.38, "tensor": [[-2.07, 0, 0], [0, -2.23, -0.02], [0, 0.17, -2.82]]}, {"site": "Se2", "mean": -2.41, "tensor": [[-2.46, 0, 0], [0, -2.51, 0.39], [0, 0.46, -2.27]]}, {"site": "Se3", "mean": -2.59, "tensor": [[-2.85, -0.07, -0.49], [0.01, -2.11, -0.11], [-0.25, -0.11, -2.8]]}, {"site": "Se4", "mean": -2.33, "tensor": [[-2.28, 0.4, 0.16], [0.47, -2.57, -0.33], [0.38, -0.31, -2.15]]}]}, "structure": {"cell": {"a": 11.665, "b": 14.487, "c": 7.104}, "sites": [["La", "4a", 0, 0.0991, 0], ["La", "8b", 0.1852, 0.4011, 0.0869], ["In", "4a", 0, 0.3006, 0.6232], ["Se", "4a", 0, 0.2793, 0.2651], ["Se", "4a", 0, 0.4656, 0.7785], ["Se", "8b", 0.1617, 0.0293, 0.2925], ["Se", "8b", 0.1713, 0.2331, 0.8114]], "relaxed_in": "r²SCAN+rVV10", "starting_structure": "a calculated one from the Open Quantum Materials Database"}, "ground_state": {"method": "r²SCAN+rVV10", "program": "dft", "energy_above_hull_meV_per_atom": 29, "magnetic_order": "none"}, "notes_on_the_results": {"notes": ["Those differ slightly, which adds to the error of any difference between the runs, and can by itself fail a check.", "The field's k-mesh was a little too coarse. So HSE06's response is corrected by two thirds of the change that r²SCAN shows from that mesh to a converged one, since HSE06's electronic permittivity changed by about that share in our tests. Uncorrected, the mean electronic permittivity is 6.18.", "The remaining notes are on the crystal's structure and ground state.", "The crystal lies 29 meV per atom above another structure of this formula, one built by analogy with a form of Pr₃InSe₆, in space group Pnnm."]}, "run_times": {"this_property": ["HSE06 single point (20 atoms, 8 k-points): 43 s on 16 vCPUs (Intel Xeon).", "HSE06 DFPT permittivity and Born charges with their ground state (20 atoms, 8 k-points): 16 min on 32 vCPUs (Intel Xeon).", "r²SCAN DFPT permittivity and Born charges with their ground state (20 atoms, 8 k-points): 3.6 min on 16 vCPUs (Intel Xeon).", "r²SCAN DFPT permittivity and Born charges with their ground state (20 atoms, 32 k-points, further k-points of its own for the field's response): 53 s on 16 vCPUs (Intel Xeon).", "Together these used 9.7 vCPU-hours."]}}